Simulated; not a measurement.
{"step": "Si–H → H in one of that atom's back bonds, in a cell of charge +1", "site": "a dangling bond on Si, backed by two Si and one Ge (a centre of the Pb family)", "place": "0.9 Å into the Si₀.₇₅Ge₀.₂₅ from interface 1, strained Si₀.₇₅Ge₀.₂₅(001) under SiO₂", "stack": "SiO₂ on strained Si₀.₇₅Ge₀.₂₅(001)", "series": ["H that leaves one passivated site, to end in a back bond (at H106, a dangling bond on Si, backed by two Si and one Ge (a centre of the Pb family)) in a stack of SiO₂ on strained Si₀.₇₅Ge₀.₂₅(001), by the charge", "the step X–H → H in one of that atom's back bonds, in a cell of charge +1 (X is the site's own atom), at the dangling bonds in a stack of SiO₂ on strained Si₀.₇₅Ge₀.₂₅(001)"], "model": "The clean cell has 208 atoms and is 10.9 × 10.9 Å in the plane. It repeats 18 Å of Si₀.₇₅Ge₀.₂₅ and 12 Å of amorphous SiO₂, with no vacuum. In the plane the Si₀.₇₅Ge₀.₂₅ has r²SCAN's lattice constant of Si (a = 5.444 Å). The alloy is ordered, but its atoms that bond to the film's anions are all Si, and so are those that bear H. Its band edges are those of a 16-atom cell of another order, which in r²SCAN lay within 0.06 eV (about 10% of the gap) of the mean of six random 64-atom ones. The film is one small, fully bonded network of about 2.2 g/cm³, which stands in for the glass. The channel's atoms with one, two and three bonds to O number 2, 5 and 2 at interface 1, and 2, 5 and 0 at interface 2. The cell has the bonds of a model of SiO₂ on Si(001). That is one of 48 networks that were annealed by switching bonds under a model of springs, with six H atoms on chosen sorts of site. The learned potential PET-MAD relaxed the lowest, and r²SCAN chose among eight for a low energy, a clean gap, a small field in the channel and a usual density. The cell was aged until 47 anneals and pushes with PET-MAD proposed nothing that r²SCAN put 0.01 eV lower. r²SCAN then relaxed its atoms and its period. A real interface has many local structures, and this is only one. The disorder of so small a cell leaves a built-in field of about 0.5 V/nm in the film, in HSE06, which shifts its levels with depth. The alloy's order has two planes of pure Si and two of half Ge in turn, which a trend with depth will follow. The three planes beside interface 2 have no Ge.", "method": "Plane-wave PAW DFT in our DFT code, with waves that fade out about a cutoff of 510 eV and end at 561, the one k-point (¼, ¼, ¼) and 0.01 eV of Gaussian smearing. A model of springs sketched routes for this step, with its possible partners and the sides from which they meet. PET-MAD and another learned potential followed those, and proposed 3 routes. The meta-GGA r²SCAN took a single point at each one's top, and relaxed the ends of each, with all atoms free in a fixed lattice. It ran a climbing-image nudged elastic band of five inner images on 1 of them. The values in the screened hybrid HSE06 and the double range-separated hybrid HISS are single points on r²SCAN's structures. A charge's periodic images are removed by this study's own solution of Komsa and Pasquarello's model for layered dielectrics. A band edge is the bulk's in the same functional, lined up by the potential in its layer. Every functional's start, top and end were solved with a search for lower electronic states. This is one step at one site of one model, and another mechanism can be lower. The energies have no vibrations, tunnelling or temperature.", "known_errors": "Against 10 measured activation energies of H₂'s reaction with dangling bonds and of the H's loss, with zero-point terms, HSE06 was 0.35 eV off on average (16% of their size). That missed our marks, but beat predicting no change between like cases. The others' mean misses were: HISS 0.36 eV (17%), r²SCAN 0.39 eV (18%). At the Si and Ge of a channel, its barriers counted from H₂ in the gas were on average 0.33 eV too low (21%), and its energies to free an H atom 0.48 eV too high (18%). Some of the measured barriers count from H₂ dissolved in the oxide, which could move that first error by 0.1 eV (6%) either way. Those are all in Si, SiGe, SiC or SiO₂, and no other material's, passivant's or step's energy was checked. In 162 cases drawn at random, a wider search from another seed found a top over 0.1 eV lower in r²SCAN for 11, by up to 1.05 eV (65% of its barrier). In 124 cases, VASP's r²SCAN barrier on the same structures differed by 0.01 eV on average (0.9%).", "notes": ["The hybrids' values are single points on r²SCAN's path.", "In HSE06, HISS and r²SCAN throughout the step a carrier stays in the stack's own bands, or on atoms further from the site, so the reacting atoms have another charge than the cell's, and the energies have no correction."], "conventions": "The reaction energy is the end's less the start's. Each is this route's own local minimum, with the reactants or the products side by side, and their lowest form can lie well under it. Atoms keep their numbers in the clean stack, but for added ones and the site's own H, which follow those, and z runs across the layers. Each near atom is given in one periodic image, so a bond may cross the cell's edge. An IAO charge is an atom's charge in our DFT code's intrinsic atomic orbitals. This thin cell's gap is wider than the bulk's, so it can hold a carrier on atoms that it would leave in a thick layer.", "bonds_in_r²SCAN": {"broken": ["Si100–Si105"], "formed": ["Si105–H209"]}, "barrier_eV": {"HSE06": 1.69, "HISS": 1.83, "r²SCAN": 1.64}, "reverse_barrier_eV": {"HSE06": 0.06, "HISS": 0.07, "r²SCAN": 0.04}, "reaction_energy_eV": {"HSE06": 1.63, "HISS": 1.76, "r²SCAN": 1.59}, "agreement_of_the_functionals": {"spread_of_the_barrier": "0.19 eV, or 11% of HSE06's barrier", "all_give_the_reaction_energy_one_sign": true}, "paths": {"r²SCAN": {"distance_along_it_angstrom": [0.0, 0.43, 0.86, 1.35, 1.8, 2.26, 3.09], "uncorrected_energy_eV": [0.0, 0.05, 0.25, 0.74, 1.43, 1.64, 1.59], "lengths_angstrom": {"Si100–Si105": [2.31, 2.29, 2.28, 2.29, 2.49, 2.75, 2.92], "Si105–H209": [3.16, 3.02, 2.74, 2.31, 1.92, 1.67, 1.56]}}}, "hydrogen's_vibrations_in_r²SCAN": {"moving_atoms_with_all_others_held": ["H209"], "harmonic_modes_per_cm": {"start": [581, 610, 2149], "top": [444, 1050, 1854], "end": [416, 1104, 1937]}, "note": "The top's unstable mode needs atoms that are held here, so it isn't among these, and the top's zero-point term keeps a mode too many.", "zero_point_energy_to_add_eV": {"barrier": {"H": 0.0, "D": 0.0}, "reverse_barrier": {"H": -0.007, "D": -0.005}, "reaction_energy": {"H": 0.007, "D": 0.005}}}, "rates": {"about": "Estimates as (kT/h) exp(−barrier/kT), with any zero-point term above, and with no entropy or tunnelling. They are for atoms that already lie as at that end, so the supply of a reactant isn't in them. A barrier under 0.15 eV has none, nor has a path with no top between its ends, or an end that is held or that lies over a dip. The isotope ratio is from the harmonic partition functions of the modes above. An error of 0.1 eV is a factor of 18 at 125 °C, and of 6 at 400 °C.", "forward at 125 °C": {"log10_per_second": {"HSE06": -8.5, "HISS": -10.2, "r²SCAN": -7.8}, "spread_in_decades": 2.4, "rate_over_that_with_D_for_every_moving_H": 1.0}, "forward at 400 °C": {"log10_per_second": {"HSE06": 0.5, "HISS": -0.6, "r²SCAN": 0.9}, "spread_in_decades": 1.5, "rate_over_that_with_D_for_every_moving_H": 1.0}}, "electrons_in_HSE06": {"gap of Si₀.₇₅Ge₀.₂₅, eV": 0.91, "start": {"iao_charges": {"H209": -0.06, "Si100": 0.07, "Si105": 1.07}, "hirshfeld_spins": {"Ge25": 0.02, "Si22": 0.02, "Ge31": 0.02, "Ge33": 0.02}}, "top": {"iao_charges": {"H209": -0.08, "Si100": 0.01, "Si105": 1.17}, "hirshfeld_spins": {"Si100": 0.09, "Ge93": 0.02, "Si92": 0.01, "Ge25": 0.01}}, "end": {"iao_charges": {"H209": -0.14, "Si100": 0.04, "Si105": 1.24}, "hirshfeld_spins": {"Si100": 0.02, "Ge25": 0.02, "Si22": 0.01, "Ge33": 0.01}}}, "ends_in_r²SCAN": {"start": [{"atom": "H209", "bonds_angstrom": {"Si100": 1.49}}, {"atom": "Si100", "bonds_angstrom": {"H209": 1.49, "Si105": 2.305, "Si92": 2.319, "Ge93": 2.397}, "bond_angles_degrees": [99.5, 108.4, 110.7, 111.1, 112.4, 114.1]}, {"atom": "Si105", "bonds_angstrom": {"O200": 1.645, "O174": 1.651, "Si100": 2.305, "Ge103": 2.393}, "bond_angles_degrees": [101.1, 101.2, 105.7, 111.0, 116.6, 121.9]}], "end": [{"atom": "H209", "bonds_angstrom": {"Si105": 1.56, "Si100": 1.653}, "bond_angles_degrees": [130.5]}, {"atom": "Si100", "bonds_angstrom": {"H209": 1.653, "Si92": 2.372, "Ge93": 2.441}, "bond_angles_degrees": [79.9, 102.2, 103.9]}, {"atom": "Si105", "bonds_angstrom": {"H209": 1.56, "O174": 1.628, "O200": 1.63, "Ge103": 2.362}, "bond_angles_degrees": [98.9, 103.1, 104.9, 108.1, 114.1, 124.6]}]}, "near_atoms_in_r²SCAN_angstrom": {"start": {"H209": [-0.83, 1.36, -0.6], "Si100": [0.11, 0.43, -1.29], "Si105": [1.49, -0.62, 0.23], "O200": [0.91, -1.65, 1.37], "O174": [2.09, 0.68, 1.07], "Si92": [-1.04, -1.03, -2.68], "Si135": [1.79, 1.23, 2.57], "O190": [-2.74, -1.97, 0.06], "Ge93": [1.74, 1.73, -2.47], "Si117": [0.71, -1.51, 2.98], "O206": [1.09, 0.02, 3.39], "Si99": [-2.03, -2.61, -1.25], "O208": [-0.82, -3.58, -0.73], "Ge103": [3.1, -2.01, -0.87], "O107": [-2.77, 2.6, -2.1], "O197": [-3.53, 2.89, 0.37], "O108": [-1.53, 4.32, -0.93], "Si83": [-2.42, 0.24, -4.07], "Si97": [-3.03, 3.7, -0.94], "O144": [4.52, 1.72, -0.73], "Si82": [0.34, 3.12, -3.82], "Si89": [-3.84, 1.56, -2.79], "Si125": [4.17, -3.16, 1.0], "Si90": [-0.82, 4.67, -2.43], "O201": [3.9, -2.85, 2.58]}, "top, those over 0.1 Å from the start": {"H209": [0.0, 0.0, 0.0], "Si100": [-0.24, 0.77, -1.34], "O200": [1.01, -1.68, 1.38]}, "end, those over 0.1 Å from the start": {"H209": [0.25, -0.48, -0.39], "Si100": [-0.3, 0.82, -1.24], "Si105": [1.62, -0.72, 0.32], "O200": [1.12, -1.74, 1.49], "O174": [1.99, 0.7, 1.01], "Ge93": [1.68, 1.65, -2.4], "Si117": [0.79, -1.51, 3.07]}}, "other_routes_in_r²SCAN": ["Its end relaxed to the start's bonds, or most of the way.", "Its end relaxed to the start's bonds, or most of the way."], "in_a_second_code_eV": {"about": "r²SCAN single points on the same structures, over the start and uncorrected.", "VASP 6.6.1": {"top": 1.65, "end": 1.6}, "our DFT code": {"top": 1.64, "end": 1.59}}, "run_times": ["r²SCAN relaxation in our DFT code (208 atoms): 37 s on 16 vCPUs (AMD EPYC).", "r²SCAN single point with a search for lower states in our DFT code, 4 runs (208 atoms): 97 to 268 s each on 16 vCPUs (AMD EPYC, AMD EPYC 9755).", "searches for saddles and their ends with a learned potential, and not DFT (208 atoms): 15 s on one shared H100.", "search of the reaction's routes with the learned potential PET-MAD (208 atoms): 831 s on 16 vCPUs (AMD EPYC).", "r²SCAN single point in our DFT code, 3 runs (208 atoms): 65 to 439 s each on 16 vCPUs (AMD EPYC, Intel Xeon).", "r²SCAN relaxation of a reaction's end in our DFT code, 5 runs (208 atoms): 139 to 569 s each on 16 vCPUs (AMD EPYC, Intel Xeon).", "r²SCAN elastic band in our DFT code (208 atoms): 1,262 s on 16 vCPUs (AMD EPYC).", "HSE06 single point with a search for lower states in our DFT code, 4 runs (208 atoms): 424 to 779 s each on 32 vCPUs (AMD EPYC, Intel Xeon).", "HISS single point with a search for lower states in our DFT code, 4 runs (208 atoms): 474 to 621 s each on 32 vCPUs (AMD EPYC, Intel Xeon).", "r²SCAN displacements of hydrogen in our DFT code, 3 runs (208 atoms): 377 to 575 s each on 16 vCPUs (AMD EPYC 9755, Intel Xeon 6975P-C, Intel Xeon Platinum 8488C)."]}